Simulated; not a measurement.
{"formula": "SrLaMo2O8", "space_group": "I-4", "property": "orbital make-up of the electronic states", "method": {"name": "r²SCAN+U (U = 2.7 eV on Mo), with Löwdin's projections of the states", "program": "our DFT code", "known_error": "In our tests on eleven compounds of Cr to Ni, VASP's U, which acts on other orbitals than our DFT code's, gave the d states 1 to 9 points more of the valence edge, in one made the lowest empty state another band's, and moved the d states' centre up by up to 0.4 eV and the anion's p down by up to 0.6 in the five where those were compared, while another choice of orbitals often changes a share by 10 to 60% of itself."}, "notes": ["Our DFT code projects the states on free atoms' orbitals, made orthogonal by Löwdin's method, and our own script averages over energy, so counts and shares are approximate.", "A shell's centre is the mean energy of the middle 80% of its filled states, over all its element's atoms, and its marks are the means around their 10% and 90% points. Its count includes its share of the bonds, so a formally empty shell has one too.", "What a shell has below the lowest energy that is counted, as in the 2s bands of N, O and F, is left out, so its count can be short.", "Energies are from the valence-band top, and states are counted down to −12 eV. A shell may have gaps between its marks, so its centre is a mean and needn't be a level. Weight in a distant band can pull a mark far out, and the centre too.", "The U lowers the filled states of the shell that it acts on and raises the empty ones, so these figures depend on its size.", "The shares of the highest filled and the lowest empty state are means over any states that are degenerate with them. Those within 0.3 eV can differ, since a flatter band nearby can outweigh that state.", "The rest of the states lies in shells that aren't named, such as most elements' outer s, or in no orbital, as between the atoms. Most metals' empty p shells aren't projected on, so their neighbours' counts and shares take in part of that weight.", "The empty d shell of Sr is projected on for the shares, and not for the counts.", "The d shells of Sr and La are wide enough to take in part of the neighbours' states, so their weight in the filled states can be too high.", "The f shell of La is empty in the free atom, so its count is mixed in from other states, and its weight in the filled states depends much on the projection.", "The remaining notes are on the crystal's structure and ground state.", "The gap in r²SCAN+U may be too narrow, but a U on Mo or W can also open a gap in a crystal that is really a metal.", "r²SCAN+U can choose the wrong magnetic order, or give one to a crystal that really has none.", "A U can give moments to a compound with one d electron that really has none, as it does the metal SrVO₃, and VO₂, whose ions really pair."], "caution": "The crystal's structure or ground state is in some doubt; see the notes after the results.", "values": {"filled_shells": {"La 5d": {"electrons_per_atom": 1.1, "centre_eV": -5.23, "lower_mark_eV": -7.0, "upper_mark_eV": -3.1}, "La 4f": {"electrons_per_atom": 0.2, "centre_eV": -4.19, "lower_mark_eV": -6.0, "upper_mark_eV": -2.1}, "Mo 4d": {"electrons_per_atom": 3.5, "centre_eV": -6.06, "lower_mark_eV": -7.0, "upper_mark_eV": -3.1}, "O 2p": {"electrons_per_atom": 4.8, "centre_eV": -4.56, "lower_mark_eV": -6.7, "upper_mark_eV": -2.9}}, "shares_within_0.3_eV_of_the_valence_band_top_percent": {"Mo 4d": 47, "O 2p": 42, "La 5d": 4, "La 4f": 1, "Sr 4d": 1, "the rest": 5}, "shares_within_0.3_eV_of_the_conduction_band_bottom_percent": {"Mo 4d": 57, "O 2p": 30, "La 5d": 4, "Sr 4d": 3, "La 4f": 2, "the rest": 5}, "shares_of_the_highest_filled_state_percent": {"Mo 4d": 47, "O 2p": 42, "La 5d": 3, "La 4f": 1, "Sr 4d": 1, "the rest": 5}, "shares_of_the_lowest_empty_state_percent": {"Mo 4d": 58, "O 2p": 25, "Sr 4d": 5, "La 5d": 2, "La 4f": 2, "the rest": 7}}, "structure": {"cell": {"a": 5.398, "c": 11.857}, "sites": [["Sr", "2a", 0, 0, 0], ["La", "2c", 0, 0.5, 0.25], ["Mo", "2b", 0, 0, 0.5], ["Mo", "2d", 0, 0.5, 0.75], ["O", "8g", 0.1452, 0.2345, 0.4184], ["O", "8g", 0.1585, 0.7513, 0.8269]], "relaxed_in": "r²SCAN+U (U = 2.7 eV on Mo)", "starting_structure": "a calculated one from the Alexandria database"}, "ground_state": {"method": "r²SCAN+U", "program": "our DFT code", "energy_above_hull_meV_per_atom": 30, "magnetic_order": "antiferromagnetic"}, "notes_on_the_results": {"notes": ["The remaining notes are on the crystal's structure and ground state.", "The electrons with a U may settle in several states, and this is the lowest that a search found in this cell."]}, "run_times": {"this_property": ["Our DFT code, r²SCAN+U single point with density of states, 2 runs (24 atoms, 60 k-points, 594-point k-mesh for the density of states, spin-polarised): 3.0 to 3.2 min each on 16 vCPUs (AMD EPYC).", "Of these, the runs added for the analysis of the shells (methods run: r²SCAN+U) used 51 vCPU-minutes.", "Of these, the runs added for the analysis of the band edges (methods run: r²SCAN+U) used 48 vCPU-minutes.", "A calculation may also rest on runs that weren't added for it."]}}